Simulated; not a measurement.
{"formula": "Cs2GeCl6", "space_group": "Fm-3m", "property": "point defect", "of": {"defect": "S on Cl's site"}, "method": {"name": "HSE06 supercell at one k-point, with the atoms held where r²SCAN+rVV10 left them after a search in PBEsol, and corrected for its size", "program": "VASP 6.6.1, with our DFT code for the band gap and the permittivities, and pydefect 0.10.1 for the correction"}, "notes": ["Charges from +3 to −1 were calculated, in a supercell of 54 atoms whose images lie 12.4 Å apart. There, at one mean-value k-point, away from Γ, VASP relaxed 20 defect structures with PBEsol, and then, with r²SCAN+rVV10, the best at each charge that the defect held. A relaxation stops, often at its first step in the second functional, once it is predicted to gain under 4 meV more in the first or 8 meV in the second, and that gain is counted. One that runs out of steps may have up to 50 meV left. The size correction (after Kumagai and Oba) uses a static permittivity of 5.0.", "The remaining notes are on the crystal's structure and ground state.", "The gap of a halide in r²SCAN+rVV10 is typically 25 to 35% too narrow, by our tests."], "caution": "Some of these results are doubtful; see the notes after them.", "structure": {"cell": {"a": 10.147}, "sites": [["Cs", "8c", 0.25, 0.25, 0.25], ["Ge", "4a", 0, 0, 0], ["Cl", "24e", 0.2281, 0, 0]], "relaxed_in": "r²SCAN+rVV10", "starting_structure": "a measured one from the Crystallography Open Database"}, "values": {"host_band_gap_eV": 3.46, "stable_charges": [3, 1, 0, -1], "further_charges_may_be_stable": true, "transition_levels": [{"charges": "+3/+1", "above_valence_band_eV": 1.05, "below_conduction_band_eV": 2.42}, {"charges": "+1/0", "above_valence_band_eV": 2.11, "below_conduction_band_eV": 1.36}, {"charges": "0/-1", "above_valence_band_eV": 2.69, "below_conduction_band_eV": 0.77}]}, "ground_state": {"method": "r²SCAN+rVV10", "program": "our DFT code", "energy_above_hull_meV_per_atom": 0, "magnetic_order": "none"}, "notes_on_the_results": {"notes": ["VASP then ran HSE06 on five of the defect's structures and on the perfect cell, with the atoms held. Those are the states that were stable in r²SCAN or might become so, and the hybrid hasn't tested any other charge. The valence-band top is the perfect cell's highest level, moved by r²SCAN's step from its k-point to the true top, and the gap of 3.5 eV is HSE06's by our DFT code.", "As the Fermi level rises through the gap, the defect's charge goes from +3 to +1, then 0, then −1. (+3/+1) lies 1.05 eV above the valence-band top and 2.42 eV below the conduction-band bottom. It takes more than one electron at once (negative U), and there the charge +2 lies 0.33 eV higher. (+1/0) lies 2.11 eV above the valence-band top and 1.36 eV below the conduction-band bottom. (0/−1) lies 2.69 eV above the valence-band top and 0.77 eV below the conduction-band bottom.", "Counting from the valence-band top, the study from r²SCAN+rVV10's energies, in the same gap, has (+3/+1) at 0.96 eV; (+1/0) at 1.78 eV; (0/−1) at 2.68 eV.", "At a charge of −1, it has 1 Ge at 2.17 Å, where Cl had 1 Ge at 2.32 Å. At a charge of 0, with one unpaired electron and 80% of the atoms' spin on one S, it has 1 Ge at 2.26 Å, where Cl had 1 Ge at 2.32 Å. At a charge of +1, it has 1 Cl at 2.04 Å and 1 Ge at 2.29 Å, where Cl had 1 Ge at 2.32 Å, and lies 1.0 Å off the site. At a charge of +3, it has 2 Cl at 2.05 Å, where Cl had 1 Ge at 2.32 Å (of which 1 Ge is now 5.01 Å away), and lies 2.3 Å off the site, and 2 Cl atoms have moved 0.7 Å towards the defect's site.", "At a charge of +2, HSE06 leaves a force of 0.7 eV/Å, net of any in the perfect cell, on an atom of a localised state that misses being stable by 0.33 eV, so that state might gain up to some tenths of an eV by relaxing.", "No charge more positive than +3 was calculated, though it may reach one, so a level may be missing. At a charge of +3 it has moved so far that it is really an interstitial beside a vacancy. Only the nearest neighbours are listed, so longer bonds may be left out.", "HSE06 often makes so wide a gap too narrow, by a few tenths of an eV or, in the widest, by over 2 eV, so levels may lie further from one edge or both than is given, and one just inside the true gap may be missed."], "on_the_method": {"known_error": "Only two deep acceptors' levels were checked, which were 0.06 and 0.13 eV deeper than measured."}}, "run_times": {"this_property": ["Our DFT code, r²SCAN single point, 2 runs (9 atoms): 6 s (4×4×4 k-mesh) and 7 s (6×6×6 k-mesh) on 4 vCPUs (AMD EPYC).", "Our DFT code, r²SCAN single point with band energies, 2 runs (9 atoms, 4×4×4 k-mesh): 6 s (bands at 20 k-points) and 6 s (bands at 2 k-points) on 4 vCPUs (AMD EPYC).", "Our DFT code, HSE06 single point (9 atoms, 4×4×4 k-mesh): 11 s on 16 vCPUs (AMD EPYC).", "Our DFT code, r²SCAN single point with band energies (9 atoms, 4×4×4 k-mesh, bands at 4 k-points): 7 s on 4 vCPUs (Intel Xeon).", "Our DFT code, r²SCAN DFPT Γ-point phonons, permittivity and Born charges with their ground state (9 atoms, 4×4×4 k-mesh, further k-points of its own for the field's response): 11 s on 16 vCPUs (AMD EPYC).", "pydefect, finite-size charge corrections, 26 runs: 2 to 3 s each on 4 vCPUs (AMD EPYC), summing to 57 s.", "Its runs, timed or not, include those on the perfect crystal, and the semilocal search for the defect's structures."]}}